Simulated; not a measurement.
{"formula": "ZnRh2Te4", "space_group": "Fd-3m", "property": "Bader charges", "method": {"name": "r²SCAN+rVV10, with Bader's analysis of the density", "program": "our DFT code", "known_error": "In our tests on over 100 crystals, our DFT code's and VASP's mean charges of an element differed by 0.01 e in the median, and by about 0.3 e at most, in perchlorates, where our DFT code's match a calculation with all the electrons."}, "notes": ["A Bader charge is not an oxidation state: in a salt it's usually smaller, and in an alloy it also counts how the atoms share the space.", "Our own script averages the atoms' charges, and gives any maximum of the density on a bond between two like atoms of a non-metal or metalloid to those atoms.", "The values leave out spin–orbit coupling.", "The remaining notes are on the crystal's structure and ground state.", "With spin–orbit coupling a gap in r²SCAN+rVV10 is usually too narrow, so it needn't be nearer the real one than the gap without."], "caution": "The crystal's structure or ground state is in some doubt; see the notes after the results.", "structure": {"origin_choice": 2, "cell": {"a": 11.166}, "sites": [["Zn", "8a", 0.125, 0.125, 0.125], ["Rh", "16d", 0.5, 0.5, 0.5], ["Te", "32e", 0.263, 0.263, 0.263]], "relaxed_in": "r²SCAN+rVV10", "starting_structure": "a calculated one from the Open Quantum Materials Database"}, "values": {"mean_charges_e": {"Zn": 0.53, "Rh": -0.08, "Te": -0.09}, "mean_basin_volumes_Å3": {"Zn": 18.2, "Rh": 17.4, "Te": 30.2}}, "ground_state": {"method": "r²SCAN+rVV10", "program": "our DFT code", "energy_above_hull_meV_per_atom": 52, "magnetic_order": "none"}, "notes_on_the_results": {"notes": ["The remaining notes are on the crystal's structure and ground state.", "In r²SCAN+rVV10, a gap as narrow as this crystal's is often half the real one, or less.", "Spin–orbit coupling takes the ground state's density of states at the Fermi level from 0.00 to 0.22 per eV per atom."]}, "run_times": {"this_property": ["Our DFT code, r²SCAN+rVV10 single point with Bader charges (14 atoms, 5×5×5 k-mesh): 28 s on 4 vCPUs (AMD EPYC)."]}}